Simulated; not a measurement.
{"formula": "Bi4F15", "space_group": "R-3c", "property": "electric field gradients and quadrupole couplings", "method": {"name": "r²SCAN", "program": "dft", "known_error": "In our tests on 74 crystals, none a known magnet or with a U, 83 quadrupole couplings lay typically 10% from the measured ones, but small ones can be far off, and in four salts with nearly degenerate d orbitals Fe's Mössbauer splittings were mostly 1.6 to 3 times too large."}, "notes": ["The gradients are for atoms at rest. Vzz is the tensor's principal value of largest size. A coupling is the size of eQVzz/h, for the isotope's tabulated quadrupole moment Q (Stone, IAEA, INDC(NDS)-0833, 2021, and for Bi arXiv:2503.19488). A site's number counts its element's sites in the structure's order. The gradients are calculated with harder PAW data than usual, which can change the gradients at elements other than Bi by about a tenth.", "Spin–orbit coupling is left out, which can move the gradients at and beside Bi. In our tests it moved some heavy elements' by next to nothing, and Bi's in Bi₂Se₃ by over half.", "The gradients are those of the magnetic state, whose order, uneven filling of the orbitals or slight distortion can give a site a gradient or an asymmetry that the structure's symmetry forbids. Where it makes a site's atoms differ, the largest is given. An NQR line leaves out the hyperfine field of that order, which would split it.", "The remaining notes are on the crystal's structure and ground state.", "Without a U, r²SCAN can turn an insulating oxide or halide with moments into a metal.", "r²SCAN can give a metal moments that are too large, or that the real one lacks, and can choose the wrong order."], "caution": "Some of these results are doubtful; see the notes after them.", "values": {"sites": {"Bi1": {"Vzz_1e21_V_per_m2": -3.99, "asymmetry": 0.0, "Vzz_axis": "along c", "isotope": "209Bi", "quadrupole_coupling_size_MHz": 40.7, "highest_NQR_line_MHz": 6.78}, "Bi2": {"Vzz_1e21_V_per_m2": 12.4, "asymmetry": 0.54, "Vzz_axis": "at 50° to its shortest bond (to F)", "isotope": "209Bi", "quadrupole_coupling_size_MHz": 127, "highest_NQR_line_MHz": 20.6}, "F1": {"Vzz_1e21_V_per_m2": 14.9, "asymmetry": 0.02}, "F2": {"Vzz_1e21_V_per_m2": 14.3, "asymmetry": 0.06}, "F3": {"Vzz_1e21_V_per_m2": 18.8, "asymmetry": 0.08}}}, "structure": {"cell": {"a": 13.17, "c": 11.868}, "sites": [["Bi", "6a", 0, 0, 0.25], ["Bi", "18e", 0.4223, 0, 0.25], ["F", "18e", 0.7249, 0, 0.25], ["F", "36f", 0.0575, 0.4766, 0.633], ["F", "36f", 0.0611, 0.1414, 0.1494]], "relaxed_in": "r²SCAN", "starting_structure": "a guess, made by putting other elements into another crystal's structure, and relaxing or resizing it with learned potentials"}, "ground_state": {"method": "r²SCAN", "program": "dft", "energy_above_hull_meV_per_atom": 3, "magnetic_order": "ferromagnetic", "kind_of_order_is_decided_in_this_method": false}, "notes_on_the_results": {"notes": ["By Löwdin's projections, Bi1's p orbital along the axis of Vzz holds 0.44 electrons, and the two across it 0.45 each on average; Bi2's p orbital along the axis of Vzz holds 0.40 electrons, and the two across it 0.41 each on average. These counts move charge from anions to cations, so they compare only between sites with like neighbours, and to about 0.03 electron. In our tests an imbalance of under 0.2 electron followed the gradient poorly.", "At F1, F2 and F3, a coarser mesh of k-points may change the gradient by up to a quarter, or by 0.04 × 10²¹ V/m² where it is small.", "The remaining notes are on the crystal's structure and ground state.", "The magnetic order is undecided, since the lowest states are too close to rank with confidence.", "The ground state's Fermi level lies about 0.3 eV below a gap of about 1.0 eV, with 2 holes between them for every 38 atoms.", "By the formula's charges, its Bi has a partly filled s shell, so in the real crystal those ions may split into two valences, and have no moments. In our tests the lowest forms of BaBiO₃, SrBiO₃ and BiO₂ had two Bi sites and no moments."]}, "run_times": {"this_property": ["r²SCAN single point with electric field gradients (38 atoms, 176 k-points, spin-polarised, 800 eV cutoff): 3.7 min on 16 vCPUs (AMD EPYC).", "r²SCAN single point with electric field gradients (38 atoms, 100 k-points, spin-polarised, 800 eV cutoff): 17 min on 32 vCPUs (Intel Xeon).", "r²SCAN single point (38 atoms, 160 k-points, spin-polarised): 2.3 min on 16 vCPUs (AMD EPYC).", "Together these used 11 vCPU-hours."]}}